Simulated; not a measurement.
{"formula": "CeMg5Ru2", "space_group": "P4_2/ncm", "property": "Mössbauer parameters", "of": {"nucleus": "99Ru"}, "method": {"name": "r²SCAN", "program": "dft", "known_error": "In our tests its isomer shifts missed 11 measured ones by 0.06 mm/s on average, of a range of 1.9."}, "notes": ["The parameters are for atoms at rest. Velocities are for the γ ray of 89.4 keV. The coupling is eQVzz, for the excited level's tabulated quadrupole moment Q of +231 mb (Stone, IAEA, INDC(NDS)-0833, 2021).", "The isomer shift is against Ru metal, from the density at the nucleus by a straight line that is fitted to the measured shifts of 11 sites. Four of those are complex ions, which we calculated in salts of our own choice. We haven't compared this nucleus's calculated couplings with measured ones.", "Spin–orbit coupling is left out, which can move the gradients at and beside Ce. In our tests it moved some heavy elements' by next to nothing, and Bi's in Bi₂Se₃ by over half.", "The remaining notes are on the crystal's structure and ground state.", "r²SCAN leaves the 4f electron of trivalent Ce at the Fermi level, which can make an insulator a metal. A partly filled 4f shell has several states in r²SCAN, and a calculation can end in one that is up to 0.1 eV per atom above the lowest."], "structure": {"origin_choice": 2, "cell": {"a": 9.576, "c": 7.264}, "sites": [["Ce", "4e", 0.25, 0.25, 0.0788], ["Mg", "4c", 0, 0, 0.5], ["Mg", "16j", 0.0517, 0.7021, 0.6496], ["Ru", "8i", 0.0883, 0.0883, 0.1581]], "relaxed_in": "r²SCAN", "starting_structure": "a calculated one from the Materials Project"}, "values": {"sites": {"Ru": {"isomer_shift_mm_per_s": -0.45, "quadrupole_coupling_mm_per_s": 1.37, "Vzz_1e21_V_per_m2": 17.7, "asymmetry": 0.42, "Vzz_axis": "towards a neighbouring Ce"}}}, "ground_state": {"method": "r²SCAN", "program": "dft", "energy_above_hull_meV_per_atom": 0, "magnetic_order": "none"}, "notes_on_the_results": {"notes": ["By Löwdin's projections, Ru's d orbitals hold 7.89 electrons, and dxy + dx²−y² − (dxz + dyz)/2 − dz² is +0.29, with z along the axis of Vzz. These counts move charge from anions to cations, so they compare only between sites with like neighbours, and to about 0.03 electron. A positive imbalance makes Vzz more positive, but uneven p orbitals, which aren't counted, often outweigh it."]}, "run_times": {"this_property": ["r²SCAN single point with electric field gradients, 2 runs (32 atoms): 22 s (72 k-points) and 39 s (160 k-points) on 16 vCPUs (AMD EPYC).", "r²SCAN single point (32 atoms, 128 k-points): 46 s on 16 vCPUs (AMD EPYC).", "Together these used 29 vCPU-minutes."]}}